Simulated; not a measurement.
{"formula": "AuSb2As", "space_group": "R-3m", "property": "Mössbauer parameters", "of": {"nucleus": "197Au"}, "method": {"name": "r²SCAN", "program": "dft", "known_error": "Those of linear gold(I) were 11 to 38% too small, and those of square-planar gold(III) up to 1.9 mm/s off, most of all where the measured one is near zero."}, "notes": ["Spin–orbit coupling is left out, which can move the gradients at and beside Au and Sb. In our tests it moved some heavy elements' by next to nothing, and Bi's in Bi₂Se₃ by over half.", "The line was fitted to shifts from −1.47 to +2.45 mm/s, so one outside that range may be further off."], "values": {"sites": {"Au": {"isomer_shift_mm_per_s": null, "quadrupole_splitting_mm_per_s": -0.41, "Vzz_1e21_V_per_m2": -3.87, "asymmetry": 0, "Vzz_axis": "along c"}}}, "structure": {"cell": {"a": 4.019, "c": 20.242}, "sites": [["Au", "3a", 0, 0, 0], ["Sb", "6c", 0, 0, 0.2523], ["As", "3b", 0, 0, 0.5]], "relaxed_in": "r²SCAN", "starting_structure": "a calculated one from the Alexandria database"}, "ground_state": {"method": "r²SCAN", "program": "dft", "energy_above_hull_meV_per_atom": 60, "magnetic_order": "none"}, "notes_on_the_results": {"notes": ["The parameters are for atoms at rest. Velocities are for the γ ray of 77.3 keV. The splitting has the sign of eQVzz, for the ground level's tabulated quadrupole moment Q of +547 mb (Stone, IAEA, INDC(NDS)-0833, 2021).", "At Au the isomer shift comes out as +3.84 mm/s.", "By Löwdin's projections in the DFT code, Au's d orbitals hold 9.61 electrons, and dxy + dx²−y² − (dxz + dyz)/2 − dz² is +0.01, with z along the axis of Vzz. These counts move charge from anions to cations, so they compare only between sites with like neighbours, and to about 0.03 electron. A positive imbalance makes Vzz more positive, but uneven p orbitals, which aren't counted, often outweigh it.", "The isomer shift is against a source in Pt, from the density at the nucleus by a straight line that is fitted to the measured shifts of 12 sites. It misses those by nearly a fifth of their range, so the shift isn't given as a value.", "The remaining notes are on the crystal's structure and ground state.", "Another structure of this formula, one from Alexandria in space group Pmm2, lies 19 meV per atom below the crystal."]}, "run_times": {"this_property": ["r²SCAN single point with electric field gradients (4 atoms, 10,976 k-points): 54 s on 4 vCPUs (Intel Xeon).", "r²SCAN single point with electric field gradients on a coarser k-mesh as a check (4 atoms, 4,000 k-points): 26 s on 4 vCPUs (Intel Xeon).", "r²SCAN single point (4 atoms, 2,704 k-points): 28 s on 4 vCPUs (Intel Xeon).", "Together these used 7.2 vCPU-minutes."]}}